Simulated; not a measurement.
{"formula": "La2Pd4AgZn3", "space_group": "P-4m2", "property": "optical response and colour of a metal", "method": {"name": "r²SCAN", "program": "dft", "known_error": "In our tests on 21 metals, its reflectance near 633 nm missed the measured one by 4 percentage points in the median, but by 19 to 28 in copper, TiN and AuAl₂, and in an earlier test by 38 in VN."}, "notes": ["The spectrum is that of independent particles, without local fields or spin–orbit coupling. The free electrons' damping isn't calculated, but taken as 0.1 eV. The transitions between bands are smeared by 0.1 eV, and their lifetimes, which would smooth peaks and dips, are left out.", "A reflectance is a flat surface's at normal incidence, and the colour is that of its mirror reflection in daylight. They and ε are means over polarisations. The film is free-standing and has that mean ε, and the sunlight is AM1.5G. The sphere is far smaller than the wavelength, and a value for a range is a mean over photon energy.", "r²SCAN misplaces the f levels of La, so the transitions from or to them are unreliable.", "The lowest plasmon is taken as the first energy at which ε₁ rises through zero with an ε₂ under 2, or under 5 if that zero is sharp. The strongest peak of energy loss can lie far higher. Over 8 eV ε₁ often grazes zero, so the plasmon can be many eV wide, and another zero could have counted. Its energy hasn't been tested against measurement."], "structure": {"cell": {"a": 4.18, "c": 11.215}, "sites": [["La", "2g", 0, 0.5, 0.2466], ["Pd", "1a", 0, 0, 0], ["Pd", "1b", 0.5, 0.5, 0], ["Pd", "2g", 0, 0.5, 0.6522], ["Ag", "1c", 0.5, 0.5, 0.5], ["Zn", "1d", 0, 0, 0.5], ["Zn", "2g", 0, 0.5, 0.8752]], "relaxed_in": "r²SCAN", "starting_structure": "a calculated one from the Alexandria database"}, "values": {"unscreened_plasma_energy_of_free_electrons_eV": 4.24, "least_unscreened_plasma_energy_over_polarisations_eV": 4.15, "polarisation_of_plasmon_and_onset": "none, as they are those of the mean ε", "lowest_plasmon_eV": 10.18, "interband_onset_eV": null, "reflectance_percent": {"450 nm": 48, "550 nm": 49, "633 nm": 62, "650 nm": 64}, "permittivity_at_633_nm": {"ε1": -7.6, "ε2": 12}, "interband_ε2": {"0.5 eV": 62, "0.75 eV": 65, "1 eV": 45, "1.25 eV": 26, "1.5 eV": 19, "2 eV": 11, "3 eV": 10, "5 eV": 4.5}, "plasmonic_quality_−ε1/ε2_at_633_nm": 0.65, "colour_CIELAB": {"L*": 77, "a*": 6, "b*": 4, "C*": 7}, "sunlight_absorbed_by_an_opaque_piece_percent": 37, "daylight_through_a_10_nm_film_percent": 36, "width_of_hyperbolic_range_eV": 0.0, "absorption_of_a_small_sphere_in_water_um2_per_um3": {"400 to 700 nm": 23, "700 to 1350 nm": 4.9}, "mean_interband_ε2_from_800_to_2500_nm": 43}, "ground_state": {"method": "r²SCAN", "program": "dft", "energy_above_hull_meV_per_atom": 49, "magnetic_order": "none"}, "notes_on_the_results": {"notes": ["The free electrons' plasma energy is 4.24 eV (4.1 across c and 4.4 along c). With the transitions between bands, the lowest plasmon lies at 10.18 eV, where the mean ε₁ rises through zero and ε₂, with the free electrons' part, is 1.6.", "The mean ε₂ of the transitions between bands is already over 1 at 0.3 eV, the lowest energy that is looked at, so no onset is given. A clear window, in which it stays under 1 just above the plasmon, is looked for only where the plasmon lies under 5 eV.", "At 633 nm, depending on the polarisation, it reflects 61% across c and 64% along c, a contrast of 3 points.", "The absorption of a small sphere of it in water has no strong, clear peak between 0.5 and 5 eV, but rises to 112 μm² per μm³ by 5 eV. The sphere's plasmon needs ε₁ near −3.5 and a small ε₂.", "From 2.52 eV to 3.58 eV, ε₁ is negative for one polarisation and positive for another. But to count as hyperbolic it has to be larger in size than ε₂ in both, and no such range is 0.05 eV wide. Within that stretch it comes nearest at 3.20 eV, where ε is −3.3 + 11i across c and 2.3 + 9.6i along c."]}, "run_times": {"this_property": ["r²SCAN single point with independent-particle optics (10 atoms, 324 k-points, 162-point k-mesh for the optics, 179 bands, k·p interpolation between the k-points): 2.4 min on 4 vCPUs (AMD EPYC)."]}}